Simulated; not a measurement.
{"material": "Ir(111) on B-ended MoB₂(0001) (rhombohedral MoB₂ structure)", "family": "metal films on borides", "design": {"metal": "Ir(111)", "substrate": "MoB2(0001):B"}, "interface": "Ir(111) on B-ended MoB₂(0001) (rhombohedral MoB₂ structure)", "metal_structure": "fcc", "model": "A clean film on a clean face, at 0 K. It is strained to a common cell with at least six of its atoms to a layer, and never to a smaller one or a multiple of that, even where the two lattices match, so it usually meets the face at many different sites. The work of adhesion is the work to part them, or twice the metal's surface energy if that is less. The contact angle follows from it by the Young–Dupré equation.", "method": "r²SCAN+rVV10 with PAW at 450 eV, in the DFT code. The learned potential PET-MAD searched for the face's reconstruction and the film's placing, and DFT relaxed the lowest that it found, with the ceramic's lower half held and the film's outer layers rigid. There is no dipole correction. Each material's crystal and surface energy, and an insulator's band edges, were calculated once beforehand, and aren't among this design's timed runs.", "check_against_measurements": {"summary": "The work of adhesion was compared with published wetting, mostly read at second hand (Samsonov 1973, Passerone 2006 and 2007, and others). Nearly all is of liquid drops, whose works were divided by 0.78, the median ratio of the liquids' measured tensions to the calculated surface energies. On 18 pairs, changes were 1.21 J/m² off, against 1.36 for predicting none. All 18 were calculated to wet fully, though 13 were measured at over 90°, perhaps on oxidised faces. Each value is then twice the metal's surface energy, whatever the substrate. With one disputed pair, Cu on TiB₂, the method is no better than predicting no change. The height is unchecked. Those pairs are all on TiB₂, ZrB₂ and HfB₂, so the other borides are unchecked, as are films of Sb, Bi and compounds.", "properties": {"work of adhesion": {"bar": "missed, with an error in a change of 1.21 J/m² where at most 0.45 was allowed, and 55% of signs right where 80% were needed", "least_change_taken_as_resolved": "1.3 J/m²"}}}, "warnings": ["This face's ending names its highest atoms, or an ionic crystal's highest cation, which needn't make up its whole outer plane."], "work_of_adhesion_J_per_m2": 4.09, "work_to_part_J_per_m2": 4.09, "work_to_part_before_sides_relax_J_per_m2": 4.35, "work_to_part_by_PET_MAD_J_per_m2": 3.31, "given_back_as_sides_relax_J_per_m2": {"film": 0.11, "ceramic": 0.15}, "contact_angle_degrees": 66, "metal_surface_energy_J_per_m2": 2.91, "ceramic_surface_energy_mean_of_both_faces_J_per_m2": 3.67, "first_layer_above_highest_ceramic_atom_angstrom": 1.84, "first_layer_to_nearest_ceramic_atom": {"Ir–B": {"least_angstrom": 2.15, "mean_angstrom": 2.19, "film_atoms": 9, "film_atoms_near_the_least": 9, "near_means_within_angstrom": 0.35}, "Ir–Mo": {"least_angstrom": 3.62, "mean_angstrom": 3.78, "film_atoms": 9, "film_atoms_near_the_least": 9, "near_means_within_angstrom": 0.35}}, "in_the_top_angstrom_of_a_cell_of_the_bare_face": "2 B", "area_angstrom2": 54.9, "film_principal_strains": [-0.021, -0.021], "angle_as_laid_between_film_shortest_in_plane_bond_and_face_shortest_repeat_degrees": 19.1, "k_mesh": [4, 4, 1], "crystals": ["MoB₂ is indexed in R-3m, with a = 3.010 Å, c = 20.848 Å, as DFT relaxed it. It started from the Materials Project's entry mp-2331, which PET-MAD relaxed first."], "structure_relaxed_by_PET_MAD": {"cell_angstrom": [[-7.524, 2.606, 0.0], [-6.019, -5.213, 0.0], [0.0, 0.0, 31.989]], "elements": ["B", "B", "B", "B", "B", "B", "B", "B", "B", "B", "B", "B", "B", "B", "Mo", "Mo", "Mo", "Mo", "Mo", "Mo", "Mo", "B", "B", "B", "B", "B", "B", "B", "B", "B", "B", "B", "B", "B", "B", "Mo", "Mo", "Mo", "Mo", "Mo", "Mo", "Mo", "B", "B", "B", "B", "B", "B", "B", "B", "B", "B", "B", "B", "B", "B", "Mo", "Mo", "Mo", "Mo", "Mo", "Mo", "Mo", "B", "B", "B", "B", "B", "B", "B", "B", "B", "B", "B", "B", "B", "B", "Mo", "Mo", "Mo", "Mo", "Mo", "Mo", "Mo", "Ir", "Ir", "Ir", "Ir", "Ir", "Ir", "Ir", "Ir", "Ir", "Ir", "Ir", "Ir", "Ir", "Ir", "Ir", "Ir", "Ir", "Ir", "Ir", "Ir", "Ir", "Ir", "Ir", "Ir", "Ir", "Ir", "Ir", "Ir", "Ir", "Ir", "Ir", "Ir", "Ir", "Ir", "Ir", "Ir"], "positions_angstrom": [[-9.035, -3.466, 17.848], [-7.533, -0.883, 17.856], [-6.026, -3.489, 17.688], [-4.516, -0.873, 17.92], [-10.521, -0.872, 17.854], [-1.493, -0.873, 17.688], [-6.025, 1.748, 17.689], [-10.54, -2.581, 17.678], [-9.005, -0.012, 17.677], [-7.546, -2.627, 17.679], [-6.041, 0.025, 17.785], [-4.529, -2.639, 17.781], [-2.977, -0.0, 17.786], [-7.525, 2.604, 17.855], [-4.523, 0.852, 16.227], [-9.032, -1.738, 16.185], [-7.539, -4.341, 16.2], [-6.004, -1.736, 16.226], [-12.031, -1.73, 16.199], [-3.022, -1.724, 16.225], [-7.524, 0.855, 16.2], [-10.534, -2.61, 14.609], [-9.035, -0.003, 14.608], [-7.526, -2.605, 14.608], [-6.018, -0.007, 14.611], [-4.516, -2.603, 14.611], [-3.018, -0.002, 14.611], [-7.527, 2.605, 14.608], [-4.521, 0.865, 13.978], [-9.032, -1.738, 13.964], [-7.529, -4.343, 13.972], [-6.018, -1.738, 13.978], [-12.04, -1.737, 13.972], [-3.015, -1.734, 13.978], [-7.527, 0.867, 13.972], [-10.533, -2.607, 12.394], [-9.03, 0.001, 12.394], [-7.522, -2.605, 12.394], [-6.018, -0.001, 12.396], [-4.514, -2.604, 12.395], [-3.011, 0.0, 12.395], [0.0, 0.0, 12.393], [-4.514, 0.869, 10.839], [-9.029, -1.738, 10.839], [-7.524, -4.344, 10.839], [-6.019, -1.738, 10.839], [-12.038, -1.738, 10.839], [-3.01, -1.738, 10.839], [-7.524, 0.869, 10.839], [-9.029, -3.475, 10.789], [-7.524, -0.869, 10.789], [-6.019, -3.475, 10.789], [-4.514, -0.869, 10.789], [-10.534, -0.869, 10.789], [-1.505, -0.869, 10.789], [-6.019, 1.738, 10.789], [-10.533, -2.607, 9.233], [-9.028, -0.0, 9.233], [-7.524, -2.607, 9.233], [-6.019, -0.0, 9.233], [-4.514, -2.607, 9.233], [-3.009, -0.0, 9.233], [-7.524, 2.606, 9.233], [-9.029, -3.475, 7.6], [-7.524, -0.869, 7.6], [-6.019, -3.475, 7.6], [-4.514, -0.869, 7.6], [-10.534, -0.869, 7.6], [-1.505, -0.869, 7.6], [-6.019, 1.737, 7.6], [-10.534, -2.606, 6.978], [-9.029, -0.0, 6.978], [-7.524, -2.606, 6.978], [-6.019, -0.0, 6.978], [-4.514, -2.606, 6.978], [-3.01, -0.0, 6.978], [-7.524, 2.606, 6.978], [-9.029, -3.475, 5.5], [-7.524, -0.869, 5.5], [-6.019, -3.475, 5.5], [-4.514, -0.869, 5.5], [-10.534, -0.869, 5.5], [-1.505, -0.869, 5.5], [-6.019, 1.737, 5.5], [-6.055, -1.094, 19.741], [-3.952, 0.563, 19.737], [-8.027, -2.888, 19.788], [-3.57, -2.086, 19.737], [-1.507, -0.342, 19.751], [-5.575, -3.752, 19.752], [-8.552, -0.29, 19.787], [-6.493, 1.478, 19.749], [-10.539, -2.045, 19.789], [-7.533, -1.453, 22.067], [-5.521, 0.294, 22.051], [-9.543, -3.19, 22.066], [-5.038, -2.319, 22.05], [-3.018, -0.594, 22.05], [-7.036, -4.062, 22.065], [-10.043, -0.581, 22.067], [-8.032, 1.154, 22.065], [-12.051, -2.316, 22.066], [-9.039, -1.741, 24.275], [-7.033, -0.004, 24.275], [-5.027, 1.734, 24.275], [-6.531, -2.61, 24.275], [-4.525, -0.872, 24.275], [-2.519, 0.865, 24.275], [-4.023, -3.479, 24.275], [-2.017, -1.741, 24.275], [-0.011, -0.004, 24.275], [-6.03, -1.162, 26.489], [-4.023, 0.576, 26.489], [-8.036, -2.9, 26.489], [-3.522, -2.031, 26.489], [-1.515, -0.293, 26.489], [-5.528, -3.768, 26.489], [-8.538, -0.293, 26.489], [-6.531, 1.444, 26.489], [-10.544, -2.031, 26.489]]}, "structure_relaxed_by_DFT": {"cell_angstrom": [[-7.524, 2.606, 0.0], [-6.019, -5.213, 0.0], [0.0, 0.0, 31.989]], "elements": ["B", "B", "B", "B", "B", "B", "B", "B", "B", "B", "B", "B", "B", "B", "Mo", "Mo", "Mo", "Mo", "Mo", "Mo", "Mo", "B", "B", "B", "B", "B", "B", "B", "B", "B", "B", "B", "B", "B", "B", "Mo", "Mo", "Mo", "Mo", "Mo", "Mo", "Mo", "B", "B", "B", "B", "B", "B", "B", "B", "B", "B", "B", "B", "B", "B", "Mo", "Mo", "Mo", "Mo", "Mo", "Mo", "Mo", "B", "B", "B", "B", "B", "B", "B", "B", "B", "B", "B", "B", "B", "B", "Mo", "Mo", "Mo", "Mo", "Mo", "Mo", "Mo", "Ir", "Ir", "Ir", "Ir", "Ir", "Ir", "Ir", "Ir", "Ir", "Ir", "Ir", "Ir", "Ir", "Ir", "Ir", "Ir", "Ir", "Ir", "Ir", "Ir", "Ir", "Ir", "Ir", "Ir", "Ir", "Ir", "Ir", "Ir", "Ir", "Ir", "Ir", "Ir", "Ir", "Ir", "Ir", "Ir"], "positions_angstrom": [[-9.036, -3.456, 17.855], [-7.528, -0.883, 17.859], [-6.01, -3.493, 17.677], [-4.51, -0.868, 17.938], [-10.511, -0.861, 17.862], [-1.486, -0.852, 17.673], [-6.034, 1.749, 17.676], [-10.539, -2.576, 17.697], [-8.998, -0.002, 17.696], [-7.538, -2.624, 17.7], [-6.034, 0.025, 17.816], [-4.518, -2.629, 17.802], [-2.977, 0.009, 17.813], [-7.52, 2.61, 17.884], [-4.524, 0.85, 16.202], [-9.025, -1.734, 16.16], [-7.547, -4.323, 16.172], [-5.989, -1.734, 16.2], [-12.007, -1.719, 16.172], [-3.017, -1.709, 16.198], [-7.52, 0.839, 16.173], [-10.529, -2.609, 14.6], [-9.031, 0.004, 14.6], [-7.518, -2.6, 14.6], [-6.013, -0.004, 14.602], [-4.508, -2.598, 14.601], [-3.013, 0.003, 14.601], [-7.521, 2.609, 14.606], [-4.516, 0.868, 13.992], [-9.026, -1.736, 13.976], [-7.521, -4.343, 13.981], [-6.013, -1.738, 13.992], [-12.037, -1.736, 13.981], [-3.007, -1.731, 13.99], [-7.52, 0.871, 13.981], [-10.532, -2.608, 12.385], [-9.029, 0.0, 12.385], [-7.522, -2.605, 12.385], [-6.017, 0.001, 12.387], [-4.515, -2.605, 12.388], [-3.008, -0.0, 12.387], [0.001, 0.001, 12.382], [-4.514, 0.869, 10.839], [-9.029, -1.738, 10.839], [-7.524, -4.344, 10.839], [-6.019, -1.738, 10.839], [-12.038, -1.738, 10.839], [-3.01, -1.738, 10.839], [-7.524, 0.869, 10.839], [-9.029, -3.475, 10.789], [-7.524, -0.869, 10.789], [-6.019, -3.475, 10.789], [-4.514, -0.869, 10.789], [-10.534, -0.869, 10.789], [-1.505, -0.869, 10.789], [-6.019, 1.738, 10.789], [-10.533, -2.607, 9.233], [-9.028, -0.0, 9.233], [-7.524, -2.607, 9.233], [-6.019, -0.0, 9.233], [-4.514, -2.607, 9.233], [-3.009, -0.0, 9.233], [-7.524, 2.606, 9.233], [-9.029, -3.475, 7.6], [-7.524, -0.869, 7.6], [-6.019, -3.475, 7.6], [-4.514, -0.869, 7.6], [-10.534, -0.869, 7.6], [-1.505, -0.869, 7.6], [-6.019, 1.737, 7.6], [-10.534, -2.606, 6.978], [-9.029, -0.0, 6.978], [-7.524, -2.606, 6.978], [-6.019, -0.0, 6.978], [-4.514, -2.606, 6.978], [-3.01, -0.0, 6.978], [-7.524, 2.606, 6.978], [-9.029, -3.475, 5.5], [-7.524, -0.869, 5.5], [-6.019, -3.475, 5.5], [-4.514, -0.869, 5.5], [-10.534, -0.869, 5.5], [-1.505, -0.869, 5.5], [-6.019, 1.737, 5.5], [-6.06, -1.084, 19.764], [-3.938, 0.561, 19.763], [-8.024, -2.887, 19.807], [-3.574, -2.099, 19.75], [-1.501, -0.346, 19.759], [-5.579, -3.754, 19.767], [-8.553, -0.29, 19.807], [-6.49, 1.482, 19.757], [-10.533, -2.048, 19.809], [-7.532, -1.455, 22.05], [-5.527, 0.29, 22.041], [-9.549, -3.195, 22.051], [-5.036, -2.32, 22.041], [-3.022, -0.591, 22.04], [-7.036, -4.06, 22.052], [-10.047, -0.579, 22.049], [-8.04, 1.154, 22.051], [-12.052, -2.321, 22.051], [-9.04, -1.742, 24.26], [-7.034, -0.004, 24.26], [-5.027, 1.733, 24.26], [-6.532, -2.611, 24.26], [-4.526, -0.873, 24.26], [-2.519, 0.864, 24.26], [-4.024, -3.48, 24.26], [-2.018, -1.742, 24.26], [-0.011, -0.004, 24.26], [-6.03, -1.163, 26.474], [-4.024, 0.575, 26.474], [-8.037, -2.9, 26.474], [-3.522, -2.031, 26.474], [-1.516, -0.294, 26.474], [-5.529, -3.769, 26.474], [-8.538, -0.294, 26.474], [-6.532, 1.444, 26.474], [-10.545, -2.031, 26.474]]}, "run_times": ["search of a film's placings with PET-MAD (120 atoms): 88 s on 16 vCPUs (AMD EPYC).", "r²SCAN+rVV10 relaxation of a slab, 5 runs (36 to 120 atoms): 37 to 357 s each on 16 vCPUs (AMD EPYC, Intel Xeon)."]}